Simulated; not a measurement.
{"material": "amorphous Hf₈₇Zr₁₃ oxynitride with 6% N", "nominal_atomic_percent": {"Hf": 29.57, "N": 3.96, "O": 62.05, "Zr": 4.42}, "how_its_cells_were_made": "The learned potential PET-MAD-S 1.6 cooled 6 melts of about 100 atoms (starting temperature 4200 to 4500 K) at 94 to 280 K/ps, with its pressure corrected to DFT's, to 45% of their starting temperature, and then to 300 K in a few ps. VASP, in r²SCAN+rVV10 without spin, then relaxed each glass's atoms and volume at 0 K. Springs kept the hot anions from pairing. So fast a quench leaves more disorder than a real glass has, and the composition may really crystallise or unmix.", "cell": "Number 1 of 6. One cell's values scatter about the glass's.", "atoms_in_the_cell": {"Hf": 30, "N": 4, "O": 62, "Zr": 4}, "structure": {"method": "A learned potential's quench, last relaxed in r²SCAN+rVV10 by our DFT code.", "cubic_cell_side_angstrom": 10.837, "positions_angstrom": {"Hf": [[5.12, 1.9, 10.28], [9.22, 3.06, 3.9], [3.7, 0.01, 4.53], [9.82, 8.91, 8.36], [7.07, 9.79, 9.9], [10.8, 5.6, 4.92], [2.83, 2.95, 8.16], [6.2, 8.86, 3.94], [5.05, 10.81, 7.5], [4.12, 8.03, 9.28], [0.42, 0.61, 2.59], [2.99, 4.54, 5.32], [3.42, 10.0, 1.23], [1.18, 8.16, 0.13], [0.31, 1.92, 6.32], [7.92, 3.8, 0.34], [10.71, 3.38, 9.54], [6.02, 2.45, 5.27], [3.1, 5.32, 0.01], [3.95, 2.56, 2.44], [8.98, 6.94, 10.81], [7.38, 5.92, 5.6], [0.98, 6.15, 8.26], [8.93, 9.28, 2.43], [2.41, 6.72, 2.88], [0.57, 4.27, 1.79], [7.66, 1.91, 8.26], [5.88, 7.04, 1.09], [4.1, 7.87, 6.05], [0.66, 8.98, 5.4]], "N": [[2.38, 6.97, 9.69], [1.41, 6.07, 1.16], [6.16, 0.76, 8.96], [3.57, 1.12, 8.74]], "O": [[9.71, 4.83, 0.23], [2.65, 9.14, 5.05], [1.44, 10.59, 1.16], [5.71, 2.88, 1.38], [6.84, 0.66, 6.47], [9.76, 9.62, 6.46], [0.59, 7.93, 7.19], [3.39, 9.31, 7.63], [4.12, 6.23, 1.71], [8.15, 9.27, 4.45], [10.14, 8.07, 1.22], [3.97, 1.07, 0.93], [8.89, 2.56, 9.8], [4.08, 4.22, 7.07], [7.33, 4.1, 4.74], [10.31, 3.67, 5.51], [0.85, 7.3, 4.23], [7.33, 5.74, 0.47], [0.41, 9.73, 9.47], [8.24, 7.98, 9.22], [7.71, 1.62, 4.27], [6.59, 7.23, 2.92], [8.58, 10.52, 8.84], [4.43, 3.53, 4.25], [7.0, 10.06, 2.53], [10.74, 9.71, 3.6], [4.34, 1.28, 5.99], [9.32, 0.27, 1.91], [1.29, 0.04, 6.5], [4.99, 6.19, 10.06], [10.29, 4.9, 8.3], [1.69, 4.8, 3.71], [3.55, 6.45, 4.71], [9.88, 4.92, 3.19], [9.26, 1.62, 7.03], [7.68, 8.42, 0.75], [2.07, 2.9, 6.18], [1.5, 5.54, 6.37], [0.11, 2.57, 2.9], [2.78, 3.79, 1.47], [4.11, 3.66, 9.7], [4.43, 9.58, 3.04], [5.99, 7.34, 5.44], [6.75, 0.6, 0.38], [9.19, 6.58, 5.54], [0.91, 1.95, 8.37], [4.34, 6.75, 7.64], [5.14, 9.65, 5.59], [6.43, 3.11, 7.14], [1.8, 4.4, 9.23], [2.34, 8.4, 1.85], [5.04, 8.73, 0.28], [10.6, 7.24, 9.61], [2.52, 1.09, 3.31], [6.59, 3.42, 9.65], [10.18, 1.14, 4.68], [5.29, 1.2, 3.54], [2.85, 9.49, 10.16], [0.61, 2.86, 0.4], [7.07, 5.68, 7.49], [8.28, 2.85, 2.02], [5.79, 9.09, 8.5]], "Zr": [[6.97, 1.2, 2.22], [8.57, 0.13, 5.59], [5.53, 4.88, 8.37], [1.97, 10.64, 8.49]]}}, "density": {"method": "The volume that VASP's r²SCAN+rVV10 gave after the learned potential's quench.", "known_error": "It was 4% from the measured density (root mean square) in 45 oxide glasses and dense films.", "g_per_cm3": 8.83}, "thermal_conductivity": {"method": "Calculated by the harmonic theory of Allen and Feldman, in r²SCAN+rVV10 without spin, by our plane-wave PAW DFT code. That relaxed the cell's atoms again at its volume, to 0.003 eV/Å, and found its force constants by perturbation theory, at 500 eV and Γ. They were interpolated to 4×4×4 wavevectors, with the long-ranged forces of the Born charges. A mode's diffusivity sums its couplings to the others by the heat flux, and we gave that sum's delta function a Gaussian's standard deviation of 1.2 meV, which is four spacings of the lower half of the modes. The modes have Bose–Einstein statistics, and the structure is frozen at every temperature. Anharmonicity, the long free paths of sound waves, any electrons' heat and a film's interfaces are left out.", "known_error": "It usually reads low, and it failed its check on films. For about 55 bulk oxide glasses at room temperature, it gave a median 0.8 of the measured value, and 0.65 to 1.1 for eight in ten. About a quarter of those were measured as diffusivities, which we multiplied by our own heat capacities. For 19 oxide and nitride films the median was 0.8 too, but that range was 0.5 to 1.6, and it predicted the changes between one laboratory's films no better than assuming none. In–Zn and In–Ga–Zn oxides read 0.45 to 0.75, and no oxide of Hf or Zr could be checked. Other temperatures are nearly unchecked, and the cold values can be much lower still, as Si₃N₄'s was at 100 K.", "cautions": ["Some of these results are doubtful; see the notes after them."], "at_300_k_w_per_m_k": 0.826, "along_x_y_and_z_at_300_k_w_per_m_k": [0.854, 0.794, 0.829], "by_temperature_w_per_m_k": {"100 K": 0.394, "150 K": 0.55, "200 K": 0.671, "250 K": 0.761, "300 K": 0.826, "400 K": 0.907, "500 K": 0.952, "600 K": 0.979}, "notes_on_the_results": {"cautions": ["In this cell, the Bragg reflections are near or over our limit for a glass, so there may be some crystalline order."]}}, "dielectric_response": {"method": "Perturbation theory in r²SCAN+rVV10 by our DFT code, on a shifted 2×2×2 mesh, with the ions' part from the harmonic modes at Γ. One soft mode can dominate that part in a cell.", "known_error": "These weren't themselves checked against measurements. In 356 oxide cells both constants were a median 2% above those of a method in VASP, whose static constant erred by about 25% against measured oxides. That one was 1.6 to 1.8 times too high for five of nine films with much La or Zr, and only 0.4 to 0.6 of the four highest measured constants, those of Nb₂O₅, SrTa₂O₆, LaLuO₃ and a bismuth borate.", "electronic_dielectric_constant": 4.46, "static_dielectric_constant": 18.4, "mean_born_charges_e": {"Hf": 4.9, "N": -3.11, "O": -2.5, "Zr": 5.16}}, "notes_on_the_results": {"remarks": ["1 of the 6 melts showed Bragg peaks at first, and ended amorphous only when cooled again, faster."]}, "run_times": ["r²SCAN+rVV10 relaxation, perturbation theory with a field and Allen–Feldman sums in our DFT code (100 atoms): 967 s on 16 vCPUs (AMD EPYC)."]}